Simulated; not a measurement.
{"formula": "RhPdZnIn", "space_group": "Pmmm", "property": "optical response and colour of a metal", "method": {"name": "r²SCAN", "program": "dft", "known_error": "In our tests on 21 metals, its reflectance near 633 nm missed the measured one by 4 percentage points in the median, but by 19 to 28 in copper, TiN and AuAl₂, and in an earlier test by 38 in VN."}, "notes": ["The spectrum is that of independent particles, without local fields or spin–orbit coupling. The free electrons' damping isn't calculated, but taken as 0.1 eV. The transitions between bands are smeared by 0.1 eV, and their lifetimes, which would smooth peaks and dips, are left out.", "A reflectance is a flat surface's at normal incidence, and the colour is that of its mirror reflection in daylight. They and ε are means over polarisations. The film is free-standing and has that mean ε, and the sunlight is AM1.5G. The sphere is far smaller than the wavelength, and a value for a range is a mean over photon energy.", "The lowest plasmon is taken as the first energy at which ε₁ rises through zero with an ε₂ under 2, or under 5 if that zero is sharp. The strongest peak of energy loss can lie far higher. Over 8 eV ε₁ often grazes zero, so the plasmon can be many eV wide, and another zero could have counted. Its energy hasn't been tested against measurement."], "structure": {"cell": {"a": 3.407, "b": 4.226, "c": 4.252}, "sites": [["Rh", "1a", 0, 0, 0], ["Pd", "1g", 0, 0.5, 0.5], ["Zn", "1d", 0.5, 0, 0.5], ["In", "1f", 0.5, 0.5, 0]], "relaxed_in": "r²SCAN", "starting_structure": "a calculated one from the Alexandria database"}, "values": {"unscreened_plasma_energy_of_free_electrons_eV": 4.92, "least_unscreened_plasma_energy_over_polarisations_eV": 4.38, "polarisation_of_plasmon_and_onset": "along a", "lowest_plasmon_eV": 11.56, "interband_onset_eV": null, "reflectance_percent": {"450 nm": 49, "550 nm": 52, "633 nm": 55, "650 nm": 56}, "permittivity_at_633_nm": {"ε1": -3.7, "ε2": 17}, "interband_ε2": {"0.5 eV": 59, "0.75 eV": 41, "1 eV": 27, "1.25 eV": 21, "1.5 eV": 19, "2 eV": 16, "3 eV": 9.4, "5 eV": 6.7}, "plasmonic_quality_−ε1/ε2_at_633_nm": 0.22, "colour_CIELAB": {"L*": 78, "a*": 1, "b*": 4, "C*": 4}, "sunlight_absorbed_by_an_opaque_piece_percent": 41, "daylight_through_a_10_nm_film_percent": 30, "width_of_hyperbolic_range_eV": 0.0, "absorption_of_a_small_sphere_in_water_um2_per_um3": {"400 to 700 nm": 20, "700 to 1350 nm": 6.3}, "mean_interband_ε2_from_800_to_2500_nm": 31}, "ground_state": {"method": "r²SCAN", "program": "dft", "energy_above_hull_meV_per_atom": 30, "magnetic_order": "none"}, "notes_on_the_results": {"notes": ["The free electrons' plasma energy is 4.92 eV (5.8 along a, 4.4 along b and 4.4 along c). The plasmon is given for light polarised along a, where the crystal conducts best. That polarisation's ε₁ first rises through zero at 4.14 eV, but with an ε₂ of 6.1 that is too damped to count as a plasmon. The lowest zero that is sharp, or has little loss, is the plasmon at 11.56 eV.", "Up to 8 eV, the mean ε₂ of the transitions between bands has a local peak of 8.3 at 5.3 eV. For light polarised along a, the ε₂ of the transitions between bands is already over 1 at 0.3 eV, the lowest energy that is looked at, so no onset is given. A clear window, in which it stays under 1 just above the plasmon, is looked for only where the plasmon lies under 5 eV.", "At 633 nm, depending on the polarisation, it reflects 61% along a, 52% along b and 53% along c, a contrast of 10 points by the unrounded values.", "The absorption of a small sphere of it in water has no strong, clear peak between 0.5 and 5 eV, but rises to 44 μm² per μm³ by 5 eV. The sphere's plasmon needs ε₁ near −3.5 and a small ε₂.", "From 2.31 eV to 4.14 eV, ε₁ is negative for one polarisation and positive for another, and that is the widest of several such stretches. But to count as hyperbolic it has to be larger in size than ε₂ in both, and no such range is 0.05 eV wide. Within that stretch it comes nearest at 3.76 eV, where ε is −1.3 + 6.9i along a, 1.4 + 7.5i along b and 1.1 + 7.8i along c."]}, "run_times": {"this_property": ["r²SCAN single point with independent-particle optics (4 atoms, 900 k-points, 225-point k-mesh for the optics, 62 bands, k·p interpolation between the k-points): 49 s on 4 vCPUs (AMD EPYC)."]}}